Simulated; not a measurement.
{"formula": "AgGa5S8", "space_group": "P-42m", "property": "Pockels effect", "method": {"name": "r²SCAN perturbation theory for χ⁽²⁾, the Raman tensors, the Born charges and the vibrations at Γ, in a clamped cell at 0 K and at low optical frequency", "program": "The DFT code, with our own scripts for combining those by Veithen, Gonze and Ghosez's formula", "known_error": "In our tests on ten bulk crystals with gaps over 1.5 eV in r²SCAN, a main entry was typically 16% from the measured one and 0.6 to 1.3 times it, but three or four times off against films of AlN and GaN, and other entries were rougher."}, "notes": ["r is in Voigt's notation, with x, y and z along a, b and c. Symmetry gives the entries that aren't listed, and all change sign in the inverted crystal.", "Each largest value is over all polarisations of the light and directions of the field. The field's sense, which isn't given, is the one that makes r positive, and its parts' signs follow that.", "A field E changes the refractive index n by −n³rE/2.", "The remaining notes are on the crystal's structure and ground state.", "r²SCAN puts Cu's and Ag's filled d levels too high, so such a compound's gap is typically 0.6 to 1.1 eV too narrow, and can close."], "structure": {"cell": {"a": 5.202, "c": 11.288}, "sites": [["Ag", "1a", 0, 0, 0], ["Ga", "1b", 0.5, 0.5, 0.5], ["Ga", "4m", 0, 0.5, 0.2602], ["S", "4n", 0.2391, 0.2391, 0.3892], ["S", "4n", 0.2624, 0.2624, 0.854]], "relaxed_in": "r²SCAN", "starting_structure": "a calculated one, made by putting other elements into a structure from the Materials Project or the Crystallography Open Database and relaxing it with the learned potential PET-OMat"}, "values": {"largest_r_pm_per_V": 2.6, "largest_n3r_pm_per_V": 34.8, "largest_n3r_over_the_permittivity_along_the_field_pm_per_V": 3.9, "of_the_largest_r": {"light_polarised": "at θ = 50° from z and φ = 45° from x", "field": "at θ = 64° from z and φ = 45° from x", "electrons_part_pm_per_V": 1.88, "ions_part_pm_per_V": 0.72, "clamped_permittivity_along_the_field": 9.03, "vibrations_that_give_most": [{"frequency_cm-1": 193, "part_pm_per_V": 0.57, "kinetic_energy": "53% on S and 38% on Ga"}, {"frequency_cm-1": 147, "part_pm_per_V": 0.29, "kinetic_energy": "63% on Ga and 37% on S"}, {"frequency_cm-1": 136, "part_pm_per_V": 0.25, "kinetic_energy": "66% on S and 31% on Ga"}]}, "of_the_largest_n3r_over_the_permittivity": {"light_polarised": "at θ = 53° from z and φ = 45° from x", "field": "at θ = 53° from z and φ = 45° from x", "refractive_index": 2.373, "r_pm_per_V": 2.57, "electrons_part_pm_per_V": 1.9, "ions_part_pm_per_V": 0.67, "clamped_permittivity_along_the_field": 8.79, "vibrations_that_give_most": [{"frequency_cm-1": 193, "part_pm_per_V": 0.5, "kinetic_energy": "53% on S and 38% on Ga"}, {"frequency_cm-1": 147, "part_pm_per_V": 0.25, "kinetic_energy": "63% on Ga and 37% on S"}]}, "r_pm_per_V": {"r41": 2.39, "r63": 1.9}, "electrons_parts_pm_per_V": {"r41": 1.65, "r63": 1.65}, "ions_parts_pm_per_V": {"r41": 0.74, "r63": 0.25}, "refractive_indices_for_light_polarised": {"across c": 2.372, "along c": 2.375}}, "ground_state": {"method": "r²SCAN", "program": "dft", "energy_above_hull_meV_per_atom": 6, "magnetic_order": "none"}, "notes_on_the_results": {"notes": ["The electrons' response keeps r²SCAN's own gap, which is about 1.7 eV on its k-mesh, though a mesh can miss the band edges. The cell is clamped, as above its acoustic resonances, so the part that a piezoelectric strain adds is left out.", "The product n³r is largest for about the same light and field as r."]}, "run_times": {"this_property": ["r²SCAN DFPT Raman tensors and χ⁽²⁾ with their ground state (14 atoms, 50 k-points, 196-point k-mesh for the density and further k-points of its own for the field's response): 3.8 min on 16 vCPUs (AMD EPYC).", "r²SCAN DFPT Γ-point phonons, permittivity and Born charges with their ground state (14 atoms, 75 k-points, further k-points of its own for the field's response): 77 s on 16 vCPUs (AMD EPYC).", "Together these used 81 vCPU-minutes."]}}